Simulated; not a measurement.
{"formula": "BaMg2Ag2Ga2", "space_group": "R-3m", "property": "relaxed structure and formation energy", "method": {"name": "r²SCAN", "program": "dft", "known_error": "On alloys and other crystals with few anions or none in our tests, it missed measured formation enthalpies by 0.05 eV per atom and volumes by 1.5% on average. Its competing phases and elements may have used any of our builds. Put on one zero, their energies agreed within 0.13 meV per atom in nine of ten, but about one magnetic run in fifty ended in another state."}, "notes": ["A learned potential took the relaxation's first steps, and DFT finished it. No distortion of lower symmetry was looked for, except any that an order of spins or orbitals brings, so the crystal may be unstable against one.", "The hull is built from a list of measured and predicted phases of these elements, in the same method. Most of those were relaxed by a learned potential and then loosely by DFT, which in a few left the potential's cell as it was.", "In our tests the cohesive energies of 22 transition metals missed by 0.4 eV per atom on average, and a compound carries its elements' errors in proportion.", "The states at the Fermi level are averaged over about 0.1 eV.", "The formation energy is relative to bcc Ba, hcp Mg, fcc Ag and α-Ga.", "Our list of phases has no other structure of this formula, so none was compared."], "structure": {"cell": {"a": 4.565, "c": 27.107}, "sites": [["Ba", "3a", 0, 0, 0], ["Mg", "6c", 0, 0, 0.1394], ["Ag", "6c", 0, 0, 0.4407], ["Ga", "6c", 0, 0, 0.2477]], "relaxed_in": "r²SCAN", "before_relaxation": {"source": "a calculated one from the Alexandria database", "space_group": "R-3m", "cell": {"a": 4.621, "c": 26.966}, "sites": [["Ba", "3a", 0, 0, 0], ["Mg", "6c", 0, 0, 0.1395], ["Ag", "6c", 0, 0, 0.4408], ["Ga", "6c", 0, 0, 0.2488]]}}, "values": {"formation_energy_eV_per_atom": -0.288, "energy_above_hull_meV_per_atom": 80, "cohesive_energy_eV_per_atom": 2.7, "band_gap_eV": 0.0, "states_at_fermi_level_per_eV_per_atom": 0.57, "unenhanced_sommerfeld_coefficient_mJ_per_K2_per_mol_of_atoms": 1.33, "density_g_per_cm3": 5.51, "volume_Å3_per_atom": 23.29, "magnetic_order": "none", "dimensions_of_bonding": 3, "is_polar": false, "nearest_neighbours_Å": {"Ag–Ga": 2.7, "Mg–Ag": 2.77, "Ba–Ga": 3.51}, "neighbours": {"Ba": "6 Ga at 3.51 Å, 2 Mg at 3.78 Å and 6 Ag at 3.93 Å", "Mg": "3 Ag at 2.77 Å, 4 Ga (1 at 2.94 and 3 at 3.01 Å), 3 Mg at 3.02 Å and 1 Ba at 3.78 Å [3 more Ag at 3.53 Å]", "Ag": "3 Ga at 2.70 Å, 3 Mg at 2.77 Å, 1 Ag at 3.21 Å and 3 Ba at 3.93 Å [3 more Mg at 3.53 Å]", "Ga": "3 Ag at 2.70 Å, 4 Mg (1 at 2.94 and 3 at 3.01 Å) and 3 Ba at 3.51 Å"}, "lowest_mixture_of_other_formulas": [{"formula": "MgAg", "space_group": "Pm-3m", "share_of_atoms": 0.571, "formation_energy_eV_per_atom": -0.211, "structure_is_from": "the Materials Project"}, {"formula": "BaGa2", "space_group": "P6/mmm", "share_of_atoms": 0.429, "formation_energy_eV_per_atom": -0.577, "structure_is_from": "the Materials Project"}], "energy_above_that_mixture_meV_per_atom": 80}, "notes_on_the_results": {"notes": ["No lower state came from starting with parallel or opposed spins."]}, "run_times": {"relaxation_and_ground_state": ["The learned potential PET-MAD, first guess at the structure, which DFT may not use (7 atoms): 13 s on 4 vCPUs (AMD EPYC).", "r²SCAN single point, 9 runs: from 7 s (7 atoms, 242 k-points, light settings) to 23 s (14 atoms, 121 k-points, spin-polarised, light settings) on 4 vCPUs (AMD EPYC), summing to 1.9 min.", "r²SCAN single point, 2 runs (14 atoms, 128 k-points, spin-polarised, light settings): 15 s each on 16 vCPUs (AMD EPYC).", "r²SCAN relaxation (7 atoms, 256 k-points, 6 steps): 17 s on 4 vCPUs (AMD EPYC).", "r²SCAN relaxation (7 atoms, 578 k-points, 4 steps): 8 s on 16 vCPUs (AMD EPYC).", "r²SCAN single point with band energies (7 atoms, 338 k-points, bands at 156 k-points): 22 s on 4 vCPUs (AMD EPYC).", "Together these used 21 vCPU-minutes."]}}